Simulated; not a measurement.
{"film": "amorphous Ga–Zn oxide (Ga:Zn = 1:2)", "defect": "an oxygen vacancy", "method": "Plane-wave PAW DFT in VASP 6.6.1, with the potentials In_d, Ga_d_GW, Zn, O and H, at 450 eV, in a periodic amorphous cell of about 72 metal atoms, made self-consistent at the one k-point (¼, ¼, ¼). Each run begins with a rough one in PBEsol, which in a charged cell gives a BRMIX warning, as it starts from neutral atoms. Every run is a single point at a structure that r²SCAN relaxed in our DFT code, in a cell that a learned potential had quenched. A defect's structure is a minimum from a search about one site. It needn't be the lowest there, nor its charge the stable one. The cell has one defect for about 100 O, and a uniform background cancels any charge. Its O are matched to the perfect film's by the least movement, which also names any vacant site, and a distance from the defect is from the nearest of that site and its H. r²SCAN and LAK are meta-GGAs, and HSE06 is a screened hybrid. A quadrupole coupling, as NMR sees it, is C_Q = eQV_zz/h, where V_zz is the largest principal value in size of the electric field gradient at the nucleus, with the atoms at rest and no spin. η is that tensor's asymmetry, from 0 to 1, and near 1 the sign of C_Q means little. Q is 2.85783 for ²H, −25.58 for ¹⁷O, 772 for ¹¹⁵In, 107 for ⁷¹Ga and 122 for ⁶⁷Zn, in mb (Pyykkö, Mol. Phys. 116, 1328, 2018), the last good to 8%. The cores are frozen, so their polarisation is left out. The atoms described are any H, any hydroxyl's O, the nearest metal to any H on metal and, where electrons are trapped, the nearby metal or pair of metals whose spheres gain most s electrons in r²SCAN. Beside an H, those must also match the metals that hold the electrons in our DFT code. If that leaves no O or no metal, the most changed one is added, which is that within 4 Å whose 1s level the defect moves most, up or down. In, Ga and Zn count as bonded to O within 2.65, 2.35 and 2.5 Å, and to H within 2.45, 2.2 and 2.25, and H to O within 1.3.", "film's_making": "The film is modelled by 7 cubic, periodic and stoichiometric cells of 156 atoms, with no surface and no hydrogen of their own. A learned potential cooled each from a melt, at 30 K/ps from 1,900 to 700 K, at no pressure. Most compositions were cooled more slowly, but those like this one then tend to crystallise. 1 more of this film's cells was dropped for beginning to crystallise. r²SCAN relaxed the cells to zero pressure, though a cube keeps a shear stress of about 1 GPa, and aged them: it put a vacancy (neutral, and +2) or a proton at each O, or a hydride beside each metal atom, relaxed, undid that and relaxed again, and kept any form that was over 0.04 eV lower with no O–O or metal–metal bond. A wider search can still find lower ones. A sputtered or ALD film isn't made so, and its structure may differ.", "known_errors": "Against PySCF's r²SCAN with all electrons in 11 small molecules, the gradients at In, Ga and Zn were on average 10 to 12% too small with the usual potentials, and 2 to 4% with semicore ones, which free the next s and p shells. With either they were about 4% too small at O, and 3% too large at H. In four cells of amorphous InGaZnO₄, semicore potentials raised In's by 10%, Ga's by 9% and Zn's by 4%. No value here is corrected for that. In five defects' cells with the usual potentials, a cutoff of 600 eV or four k-points moved an element's in r²SCAN by under 1% on average. No larger cell was tried, and no second code has repeated a film.", "lab_check": "Against seven measured couplings of Zn, Ga and O in crystalline oxides and hydroxides, r²SCAN's median miss was 20%, which misses our bar of 15%, LAK's 20% and HSE06's 18%. r²SCAN's were 20 to 26% too small at three Ga, 43% at the one Zn, and up to 17% too large at three O. With semicore potentials, which we tried afterwards, its median miss was 18%. We found none at In or H, or in a film.", "series": "Quadrupole couplings: oxygen vacancies in amorphous Ga–Zn oxide (Ga:Zn = 1:2)", "cell": {"name": "cell 7, site 122, from a later search", "atoms_with_no_defect": "Ga24 Zn48 O84", "side_Å": 12.62, "film's_density_g/cm³": 5.14}, "charge": "+2", "metals_about_the_vacant_site_in_the_perfect_film": "Zn3", "atoms_within_4_Å_of_the_defect_or_described_below,_by_their_numbers_in_this_cell,_xyz_in_Å": "the vacant site: 0.00 0.00 0.00; Zn 40: 1.15 -0.07 -1.35; Zn 65: -1.23 1.35 0.30; O 93: 1.76 -0.61 0.48; O 87: -0.65 0.65 1.93; O 95: 1.11 1.85 -0.78; O 130: -2.75 0.64 -0.69; Ga 18: 1.41 -1.94 1.78; O 109: -0.38 -2.22 2.06; Ga 20: -1.56 -0.86 2.48; O 108: -1.83 -1.88 -1.62; Ga 15: 2.50 1.92 0.46; Zn 59: 0.90 0.88 3.00; O 139: 0.05 0.01 -3.30; O 126: -1.16 3.21 -0.02; Zn 68: -3.11 -1.43 -0.30; O 142: -3.12 -0.98 1.53; Ga 2: 0.17 3.45 -1.23; O 141: 2.24 1.94 2.24; O 96: 2.52 -0.70 -2.65; Zn 35: -1.75 -0.78 -3.21; Zn 32: 3.71 -1.21 0.46", "about_this_form": ["The perfect film here is a lower form of the cell, to which the search for this defect led.", "The film doesn't go back once this defect is undone, so its changes include a lasting rearrangement."], "nuclei": [{"nucleus": "¹⁷O of atom 130", "is": "the most changed O within 4 Å", "neighbours_(and_how_many_O_each_metal_has)": "Zn at 1.91 Å (4 O), Zn at 1.96 Å (3 O), Zn at 2.00 Å (4 O), Zn at 2.14 Å (4 O)", "from_the_defect_Å": 2.91, "in_the_perfect_film": "Zn at 1.89 Å (4 O), Zn at 2.02 Å (4 O), Zn at 2.07 Å (4 O), Zn at 2.16 Å (4 O)", "moved_from_there_Å": 0.5, "in_the_perfect_film_in_r²SCAN": {"C_Q_MHz": 4.8, "η": 0.37}, "C_Q_MHz": {"r²SCAN": -3.44, "LAK": -3.23, "HSE06": -3.55}, "η": {"r²SCAN": 0.71, "LAK": 0.76, "HSE06": 0.67}}, {"nucleus": "⁶⁷Zn of atom 68", "is": "the most changed metal within 4 Å", "neighbours": "O at 1.89, 1.89, 2.13 and 2.14 Å; nearest metal Zn at 2.73 Å", "from_the_defect_Å": 3.43, "in_the_perfect_film": "O at 1.88, 1.91, 1.92 and 2.16 Å; nearest metal Zn at 2.76 Å", "moved_from_there_Å": 1.55, "in_the_perfect_film_in_r²SCAN": {"C_Q_MHz": 34.9, "η": 0.33}, "C_Q_MHz": {"r²SCAN": -33.2, "LAK": -33.4, "HSE06": -34.6}, "η": {"r²SCAN": 0.64, "LAK": 0.66, "HSE06": 0.61}}], "other_atoms_within_4_Å": {"columns": "the atom (and its neighbours), its distance from the defect in Å, C_Q in MHz in the perfect film in r²SCAN, the same here in r²SCAN, LAK and HSE06, and η here in r²SCAN", "rows": ["Zn 40 (4 O) 1.77 -27.8 27.2 27.7 27.6 0.39", "Zn 65 (3 O, was 4 O) 1.85 32.5 46.5 47.4 47.2 0.34", "O 93 (GaZn2) 1.92 3.93 -4.57 -4.34 -4.74 0.77", "O 87 (GaZn2, was GaZn3) 2.14 1.55 4.76 4.41 4.94 0.61", "O 95 (Ga2Zn) 2.29 4.27 4.83 4.51 5.03 0.22", "Ga 18 (4 O) 2.99 -17.0 26.2 26.1 27.0 0.46", "O 109 (Ga2Zn) 3.05 5.78 5.72 5.25 5.94 0.60", "Ga 20 (4 O) 3.06 -13.6 11.4 11.4 12.0 0.67", "O 108 (GaZn2) 3.08 4.70 4.05 3.72 4.23 0.25", "Ga 15 (4 O) 3.19 -13.9 -16.5 -16.6 -17.3 0.99", "Zn 59 (3 O, was 4 O) 3.26 30.2 53.0 54.1 53.6 0.13", "O 139 (GaZn3) 3.30 -2.82 -1.92 -1.88 -2.00 0.50", "O 126 (Ga2Zn) 3.42 5.53 5.26 4.78 5.51 0.67", "O 142 (GaZn3, was GaZn2) 3.61 2.84 3.60 3.43 3.70 0.75", "Ga 2 (4 O) 3.67 -18.3 -20.1 -20.0 -20.9 0.98", "O 141 (GaZn2, was GaZn3) 3.71 -3.34 3.46 -3.19 3.65 0.99", "O 96 (GaZn3) 3.72 2.83 -2.81 -2.64 -2.95 0.71", "Zn 35 (4 O) 3.74 20.1 37.0 37.7 37.3 0.25", "Zn 32 (5 O) 3.93 21.0 12.6 12.7 12.8 0.92"]}, "run_times": ["r²SCAN ground state, with core levels and field gradients, in VASP, 2 runs (155 to 156 atoms): 343 to 371 s each on 16 vCPUs (AMD EPYC).", "LAK ground state, with core levels and field gradients, in VASP (155 atoms): 495 s on 16 vCPUs (AMD EPYC).", "HSE06 ground state, with core levels and field gradients, in VASP (155 atoms): 2,751 s on 16 vCPUs (AMD EPYC)."]}